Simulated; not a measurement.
{"formula": "SrAu", "space_group": "Pnma", "property": "orbital make-up of the electronic states", "method": {"name": "r²SCAN, with Löwdin's projections of the states", "program": "our DFT code", "known_error": "In our tests on 61 crystals, our DFT code and VASP agreed within 0.05 eV on a centre and 1 point on a share nine times in ten, but another choice of orbitals often changes a share by 10 to 60% of itself, and typically moves a centre by 0.1 eV, or by 0.3 for an early metal's d and 0.7 for a metal's p."}, "notes": ["Our DFT code projects the states on free atoms' orbitals, made orthogonal by Löwdin's method, and our own script averages over energy, so counts and shares are approximate.", "A shell's centre is the mean energy of the middle 80% of its filled states, over all its element's atoms, and its marks are the means around their 10% and 90% points. Its count includes its share of the bonds, so a formally empty shell has one too.", "Energies are from the Fermi level, and states are counted down to −12 eV. A shell may have gaps between its marks, so its centre is a mean and needn't be a level. Weight in a distant band can pull a mark far out, and the centre too.", "Densities of states are of both spins, and are converged to about 5%, except beside narrow peaks and in dips. Those at the Fermi level are averaged over about 0.1 eV, so beside a steep edge they take in its tail.", "The empty d shell of Sr is projected on for the shares, and not for the counts.", "The d shell of Sr is wide enough to take in part of the neighbours' states, so its weight at the Fermi level can be too high.", "These states are calculated without spin–orbit coupling, which would split Au 5d."], "caution": "Some of these results are doubtful; see the notes after them.", "values": {"filled_shells": {"Au 5d": {"electrons_per_atom": 9.9, "centre_eV": -4.67, "lower_mark_eV": -5.4, "upper_mark_eV": -3.9}}, "states_at_the_fermi_level_per_eV_per_atom": 0.48, "mean_states_per_eV_per_atom_in_ranges_from_the_fermi_level": {"−1.5 to 0 eV": 0.33, "−0.3 to 0 eV": 0.5, "0 to 0.3 eV": 0.49, "0 to 1.5 eV": 0.71}, "shares_at_the_fermi_level_percent": {"Sr 4d": 55, "Au 5d": 3, "the rest": 41}, "states_at_the_fermi_level_per_eV_per_atom_of_its_element": {"Sr 4d": 0.53, "Au 5d": 0.033}}, "structure": {"cell": {"a": 8.036, "b": 4.73, "c": 6.179}, "sites": [["Sr", "4c", 0.1817, 0.25, 0.1343], ["Au", "4c", 0.0388, 0.25, 0.6342]], "relaxed_in": "r²SCAN", "starting_structure": "a calculated one from the Alexandria database"}, "ground_state": {"method": "r²SCAN", "program": "our DFT code", "energy_above_hull_meV_per_atom": 0, "magnetic_order": "none"}, "notes_on_the_results": {"notes": ["Within 1.5 eV of the Fermi level the density of states, per eV and atom and averaged over about 0.1 eV, is highest (1.00) at +0.90 eV. Within 1.5 eV of the Fermi level it is lowest (0.018) at the lower end of that range.", "The rest of the states lies in shells that aren't named, such as most elements' outer s, or in no orbital, as between the atoms. At the Fermi level it is so large that the named shells are a poor description. Most metals' empty p shells aren't projected on, so their neighbours' counts and shares take in part of that weight."]}, "run_times": {"this_property": ["Our DFT code, r²SCAN single point with density of states, 2 runs (8 atoms, 240 k-points, 1,232-point k-mesh for the density of states): 14 to 28 s each on 16 vCPUs.", "Of these, the runs added for the analysis of the shells (methods run: r²SCAN) used 3.7 vCPU-minutes.", "Of these, the runs added for the analysis of the Fermi level (methods run: r²SCAN) used 7.5 vCPU-minutes.", "A calculation may also rest on runs that weren't added for it."]}}